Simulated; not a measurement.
{"formula": "Sr2GaSbO6", "space_group": "I4/m", "property": "band gap", "method": {"name": "HSE06, without phonons or spin–orbit coupling, but for the values that name the coupling", "program": "dft", "known_error": "In our tests on 31 oxides and halides of Zn, Cd, Ga, In, Ge, Sn or Sb, HSE06's gap was nearly always narrower than the measured one, by 0.55 eV on average."}, "notes": ["The change that spin–orbit coupling makes to the gap is from HSE06 made self-consistent with it."], "values": {"band_gap_eV": 3.24, "gap_type": "direct", "valence_top_at": "Γ", "conduction_bottom_at": "Γ", "least_direct_gap_eV": 3.24, "band_gap_with_spin_orbit_eV": 3.23, "least_direct_gap_with_spin_orbit_eV": 3.23}, "measured": ["Measured: band gap 3.52 eV (powder, 295 K, diffuse reflectance).", "Measured: band gap 3.83 eV (B-site ordered tetragonal double perovskite, powder, 300 K, diffuse reflectance)."], "structure": {"cell": {"a": 5.535, "c": 7.961}, "sites": [["Sr", "4d", 0, 0.5, 0.25], ["Ga", "2a", 0, 0, 0], ["Sb", "2b", 0, 0, 0.5], ["O", "4e", 0, 0, 0.2513], ["O", "8h", 0.2152, 0.2846, 0]], "relaxed_in": "r²SCAN", "starting_structure": "a calculated one from the Materials Project"}, "ground_state": {"method": "r²SCAN", "program": "dft", "energy_above_hull_meV_per_atom": 0, "band_gap_eV": 2.25, "band_gap_with_spin_orbit_eV": 2.25, "magnetic_order": "none"}, "run_times": {"this_property": ["HSE06 single point with band energies (10 atoms, 4×4×4 k-mesh, bands at 2 k-points): 13 s on 16 vCPUs (AMD EPYC).", "HSE06 single point (10 atoms, 3×3×3 k-mesh): 5 s on 16 vCPUs (AMD EPYC).", "HSE06+SOC single point (10 atoms, 3×3×3 k-mesh): 29 s on 16 vCPUs (Intel Xeon).", "Together these used 13 vCPU-minutes."]}}